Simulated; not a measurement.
{"formula": "AuSn4", "space_group": "Ccce", "property": "dilute substitutional solute", "of": {"solute": "Nb"}, "method": {"name": "r²SCAN supercell, relaxed in a fixed cell and corrected for its strain", "program": "dft", "known_error": "In pure non-magnetic metals, plain r²SCAN missed 22 measured heats of solution by 0.13 eV on average and up to 0.5, 32 changes of volume by 0.6 Å³ and up to 3.8, with transition metals' the worst, and 18 bindings with a vacancy by 0.07 eV and up to 0.2, and all three heats at saturation were 0.3 to 0.7 eV too high; no compound was checked."}, "notes": ["One atom of Nb took the place of one of Au or Sn in a supercell of 60 atoms that repeats every 11.9 Å, and the atoms were relaxed in the fixed cell. Each of two unlike sites was calculated.", "The values leave out spin–orbit coupling.", "The remaining notes are on the crystal's structure and ground state.", "r²SCAN puts grey tin, the reference for Sn, about 0.1 eV per atom too far below white tin, the metal (against the real difference in Mehl et al., arXiv:2010.07168). So a metal's formation energy can be about 0.1 eV too high for each Sn atom, as our fit to measured intermetallics also finds, with a wide scatter. That changes its energy above the hull only where elemental Sn is a competing phase."], "structure": {"origin_choice": 2, "cell": {"a": 6.577, "b": 11.853, "c": 6.538}, "sites": [["Au", "4a", 0, 0.25, 0.25], ["Sn", "16i", 0.1647, 0.1194, 0.5852]], "relaxed_in": "r²SCAN", "starting_structure": "a measured one from the Crystallography Open Database"}, "values": {"replaces": "Au", "heat_of_solution_from_its_element_eV": 0.52, "chemical_potential_of_the_replaced_atom_for_that_heat_from_its_element_eV": -0.29, "heat_of_solution_at_saturation_eV": 0.86, "change_of_volume_Å3_per_solute_atom": -1.4, "solute_moment_μB": 0.3}, "ground_state": {"method": "r²SCAN", "program": "dft", "energy_above_hull_meV_per_atom": 85, "magnetic_order": "none"}, "notes_on_the_results": {"notes": ["Its heat of solution on Au is 0.52 eV, counted from bcc Nb (space group Im-3m). By these energies the host lies above a mixture of other phases, and so can't grow in equilibrium. The conditions that those would set stand in for its growth, with a chemical potential, counted from the element at 0 K, of −0.29 eV for Au. The heat would be 0.78 eV on Sn. At saturation the heat on Au is 0.86 eV, with chemical potentials, counted from the elements at 0 K, of −0.34 eV for Nb and −0.29 eV for Au, in equilibrium with elemental Sn, solid Au₂Sn₃ from our own calculations and solid NbSn₂ from the Materials Project. That heat depends on how stable solid Au₂Sn₃ really is, for which only a predicted structure was used. The higher the heat at saturation, the less dissolves. The host lies 85 meV per atom above its competing phases of other formulas, and is taken as level with them for the chemical potentials, which is a convention: setting them by the host and some of those phases could move a heat by many times that much.", "With the Nb on Au, relaxing moves the nearest atoms: 8 Sn by 0.03 Å inwards. The Nb stays on the site, and as nearest neighbours has 8 Sn at 2.86 Å. By the cell's stress and the host's bulk modulus, each atom of Nb would shrink the crystal by 1.4 Å³, or 5% of a mean atom's volume. The Nb has a moment of 0.26 μB. A real solute's may fluctuate or be screened, which this calculation can't show, and its size and heat depend on it. The cell has a net moment of 0.44 μB, along the solute's.", "On Sn the Nb would change the volume by −9.3 Å³, ends 0.56 Å off the site, has next to no moment, and has 2 Au at 2.88 to 2.92 Å and 7 Sn at 2.92 to 3.26 Å.", "No site between the atoms was calculated. Each cell was relaxed again after the Nb had been pushed 0.3 Å off its place, so that no symmetry could hold it. That gained no more than 0.02 eV. A lower form may still have been missed. Zero-point motion and the entropy of vibrations are left out.", "The remaining notes are on the crystal's structure and ground state.", "The crystal's relaxation began in space group Aea2 with 10 atoms in the primitive cell, and ended within 0.03 Å of the higher symmetry of space group Ccce."]}, "run_times": {"this_property": ["Choice of a supercell: 2 s on 16 vCPUs (Intel Xeon).", "r²SCAN single point, 8 runs: from 13 s (10 atoms, 750 k-points) to 7.8 min (60 atoms, 5×5×5 k-mesh) on 16 vCPUs (AMD EPYC), summing to 29 min.", "r²SCAN relaxation in a fixed cell, 7 runs (60 atoms, 16 k-points): from 65 s (4 steps) to 6.7 min (spin-polarised, 7 steps) on 16 vCPUs (AMD EPYC), summing to 18 min.", "Together these used 13 vCPU-hours.", "Its runs, timed or not, include those on the perfect crystal, but not any shared ones behind its elements' energies and its competing phases."]}}